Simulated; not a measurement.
{"formula": "VCrRhPt", "space_group": "I-4m2", "property": "magnetic moments under pressure", "method": {"name": "r²SCAN, from cells of slightly less and more volume with the shape and atoms relaxed, at 0 K", "program": "dft", "known_error": "In our tests of r²SCAN on three strongly magnetic metals, the net moment's fall with pressure was within 12% of the measured one in two of them, but three times too small in YFe₂, and in 29 crystals whose d ln m/d ln V was 1 or more, another meta-GGA found no magnetic order in half, and typically differed by a factor of two in the rest."}, "notes": ["r²SCAN can give V, Cr or Mn moments that are too large, or that the real metal lacks, and may then make it far too soft. In one test, on ten metals in which a third or more of the atoms were of those elements and had at least 1 μB, three bulk moduli were 24 to 43% below the measured ones, and the rest within 18%.", "The values leave out spin–orbit coupling.", "The remaining notes are on the crystal's structure and ground state.", "r²SCAN puts the magnetic metals Cr, Fe and Co too low in energy beside many of their compounds, so one that has been made can seem unstable, most of all where that element is among its competing phases.", "r²SCAN can give a metal moments that are too large, or that the real one lacks, and can choose the wrong order."], "structure": {"cell": {"a": 3.856, "c": 7.487}, "sites": [["V", "2a", 0, 0, 0], ["Cr", "2b", 0, 0, 0.5], ["Rh", "2c", 0, 0.5, 0.25], ["Pt", "2d", 0, 0.5, 0.75]], "relaxed_in": "r²SCAN", "starting_structure": "a calculated one from the Alexandria database"}, "values": {"log_moment_slope_with_log_volume": 1.77, "hydrostatic_bulk_modulus_GPa": 199}, "ground_state": {"method": "r²SCAN", "program": "dft", "energy_above_hull_meV_per_atom": 37, "magnetic_order": "antiferromagnetic"}, "notes_on_the_results": {"notes": ["With 2% less and more volume (steps of 0.02 in ln V), and the shape and atoms relaxed, in the same magnetic order, the pressure changes by +4.17 and −3.79 GPa, which is a bulk modulus of 199 GPa. Each 1% of volume changes a by 0.38% and c by 0.25%.", "The integral of the spin density's size, which is 1.17 μB per atom, changes by −3.63% when squeezed and by +3.46% when stretched, so d ln m/d ln V is 1.77."]}, "run_times": {"this_property": ["r²SCAN relaxation in a fixed cell, 5 runs (8 atoms, 810 k-points, spin-polarised, 1 step): 10 to 32 s each on 16 vCPUs, summing to 2.0 min."]}}